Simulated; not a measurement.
{"series": "A molecule parts over two of the surface's atoms (the etchant: HF; the surface: hydroxylated α-Al₂O₃(0001), with 5.1 terminal OH and 5.1 bridging OH per nm²; the atoms to which its halves are drawn: Al and OH)", "what_changes": "the proton's relay", "about": "These values are gathered from the members' own records, and the series may have further members that aren't given here. A pair of members is compared in the methods that have both. The methods disagree on it if two put it in opposite orders, each by more than any stated margin, and it's otherwise too close to tell if one is within that margin. Signs are counted likewise. A percentage is null where the mean size is within the margin. Agreement between methods doesn't show that they're right.", "quantities": [{"quantity": "the adsorption energy, in eV", "methods_and_checks": ["Plane-wave PAW DFT on slabs in VASP 6.6.1, with no zero-point terms. A learned potential proposed the structures, r²SCAN+rVV10 converged them, and any other method is a single point on those. This sort of step hasn't been checked against measurements. Where 17 saddles from the same search were set against experiments, mostly for small molecules on silicon and metals, r²SCAN+rVV10's energy from the gas was off by 0.38 eV on average (70% of their mean size), and too low in 16. These checks, and any counts of repeated searches, are from calculations in our DFT code, another code. The quickest 26 of 28 steps that were searched afresh in both codes had the same sort of outcome, though in one a search found only a part of the path. Their r²SCAN+rVV10 barriers and other energies differed by a mean 0.018 eV (under 2%), and by at most 0.05 eV but for two reaction energies (0.13 and 0.28 eV), whose searches probably found different products. The other 2 weren't compared. RPBE has no dispersion term, so can put a state that dispersion binds, as it does a large adsorbed molecule, far too high. The methods' agreement is therefore also counted without it."], "members": [{"member": "HF", "note": "Its own record lists a doubt. On its path the second molecule reacts by itself, and relays no proton, and the first only takes its place afterwards.", "r²SCAN+rVV10": -1.84, "HSE06-D3(BJ)": -1.63, "rev-vdW-DF2": -1.65, "RPBE": -0.85}, {"member": "H₂O", "note": "Its own record lists a doubt. Its path starts with one bond already parted, for which no saddle was located.", "r²SCAN+rVV10": -2.02, "HSE06-D3(BJ)": -1.84, "rev-vdW-DF2": -1.86, "RPBE": -0.92}, {"member": "NH₃", "note": "Its own record lists a doubt. Its path starts with one bond already parted, for which no saddle was located.", "r²SCAN+rVV10": -1.58, "HSE06-D3(BJ)": -1.48, "rev-vdW-DF2": -1.46, "RPBE": -0.73}], "agreement": {"margin": 0.03, "all methods but RPBE": {"on_each_member's_sign": {"agree": 3, "disagree": 0}, "on_each_pair's_order": {"agree": 3, "disagree": 0}}, "all methods": {"on_each_member's_sign": {"agree": 3, "disagree": 0}, "on_each_pair's_order": {"agree": 3, "disagree": 0}}, "HSE06-D3(BJ) against r²SCAN+rVV10": {"on_each_member's_sign": {"agree": 3, "disagree": 0}, "on_each_pair's_order": {"agree": 3, "disagree": 0}, "mean_difference": 0.163, "mean_absolute_difference_as_percent_of_the_mean_size": 9.0, "mean_absolute_difference_in_changes_between_members_as_percent_of_their_mean_size": 25.0}, "rev-vdW-DF2 against r²SCAN+rVV10": {"on_each_member's_sign": {"agree": 3, "disagree": 0}, "on_each_pair's_order": {"agree": 3, "disagree": 0}, "mean_difference": 0.157, "mean_absolute_difference_as_percent_of_the_mean_size": 8.6, "mean_absolute_difference_in_changes_between_members_as_percent_of_their_mean_size": 15.9}, "RPBE against r²SCAN+rVV10": {"on_each_member's_sign": {"agree": 3, "disagree": 0}, "on_each_pair's_order": {"agree": 3, "disagree": 0}, "mean_difference": 0.98, "mean_absolute_difference_as_percent_of_the_mean_size": 54.0, "mean_absolute_difference_in_changes_between_members_as_percent_of_their_mean_size": 56.8}}}, {"quantity": "the reaction energy, in eV", "methods_and_checks": ["Plane-wave PAW DFT on slabs in VASP 6.6.1, with no zero-point terms. A learned potential proposed the structures, r²SCAN+rVV10 converged them, and any other method is a single point on those. This sort of step hasn't been checked against measurements. Where 17 saddles from the same search were set against experiments, mostly for small molecules on silicon and metals, r²SCAN+rVV10's energy from the gas was off by 0.38 eV on average (70% of their mean size), and too low in 16. These checks, and any counts of repeated searches, are from calculations in our DFT code, another code. The quickest 26 of 28 steps that were searched afresh in both codes had the same sort of outcome, though in one a search found only a part of the path. Their r²SCAN+rVV10 barriers and other energies differed by a mean 0.018 eV (under 2%), and by at most 0.05 eV but for two reaction energies (0.13 and 0.28 eV), whose searches probably found different products. The other 2 weren't compared. RPBE has no dispersion term, so can put a state that dispersion binds, as it does a large adsorbed molecule, far too high. The methods' agreement is therefore also counted without it. A relay comes back unchanged, so it can't change this energy. Any differences here only show which forms of the surface and the product each case's search found."], "members": [{"member": "HF", "note": "Its own record lists a doubt. On its path the second molecule reacts by itself, and relays no proton, and the first only takes its place afterwards.", "r²SCAN+rVV10": -0.52, "HSE06-D3(BJ)": -0.49, "rev-vdW-DF2": -0.5, "RPBE": -0.57}, {"member": "H₂O", "note": "Its own record lists a doubt. It's to the lowest product found. The path's own is -0.43 eV in r²SCAN+rVV10.", "r²SCAN+rVV10": -0.52, "HSE06-D3(BJ)": -0.49, "rev-vdW-DF2": -0.5, "RPBE": -0.57}, {"member": "NH₃", "note": "Its own record lists a doubt.", "r²SCAN+rVV10": -0.52, "HSE06-D3(BJ)": -0.49, "rev-vdW-DF2": -0.5, "RPBE": -0.57}], "agreement": {"margin": 0.03, "all methods but RPBE": {"on_each_member's_sign": {"agree": 3, "disagree": 0}, "on_each_pair's_order": {"agree": 0, "disagree": 0, "too_close_to_tell": 3}}, "all methods": {"on_each_member's_sign": {"agree": 3, "disagree": 0}, "on_each_pair's_order": {"agree": 0, "disagree": 0, "too_close_to_tell": 3}}, "HSE06-D3(BJ) against r²SCAN+rVV10": {"on_each_member's_sign": {"agree": 3, "disagree": 0}, "on_each_pair's_order": {"agree": 0, "disagree": 0, "too_close_to_tell": 3}, "mean_difference": 0.03, "mean_absolute_difference_as_percent_of_the_mean_size": 5.8, "mean_absolute_difference_in_changes_between_members_as_percent_of_their_mean_size": null}, "rev-vdW-DF2 against r²SCAN+rVV10": {"on_each_member's_sign": {"agree": 3, "disagree": 0}, "on_each_pair's_order": {"agree": 0, "disagree": 0, "too_close_to_tell": 3}, "mean_difference": 0.02, "mean_absolute_difference_as_percent_of_the_mean_size": 3.8, "mean_absolute_difference_in_changes_between_members_as_percent_of_their_mean_size": null}, "RPBE against r²SCAN+rVV10": {"on_each_member's_sign": {"agree": 3, "disagree": 0}, "on_each_pair's_order": {"agree": 0, "disagree": 0, "too_close_to_tell": 3}, "mean_difference": -0.05, "mean_absolute_difference_as_percent_of_the_mean_size": 9.6, "mean_absolute_difference_in_changes_between_members_as_percent_of_their_mean_size": null}}}]}